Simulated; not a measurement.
{"formula": "As2Se3", "space_group": "C2/m", "property": "a dopant's or impurity's charge states, levels and formation energy", "of": {"defect": "Re on As's site", "site": ["As", "4i", 0.2954, 0, 0.8623]}, "series": ["Guests on As's site in As2Se3 (C2/m)", "Re on As's site in different crystals"], "results": {"r²SCAN+rVV10": {"method": {"name": "r²SCAN+rVV10 supercell at one k-point, searched from several starting structures in PBEsol, corrected for its size, and set against HSE06's band edges, with the energies of the states that are stable or nearly so from a larger supercell of 100 atoms at four k-points", "program": "VASP 6.6.1 for the supercells and the alignment of the band edges, and our DFT code for the host's permittivities, gap in HSE06 and competing phases, with our own scripts for the search, the relaxations and the size correction", "known_error": "As it's run here, against 33 measured levels of 4d and 5d metals on a site (21 in Si or Ge), this method was 0.18 eV off on average, or 14% of the gap (35% at worst), and mostly too high, where guessing mid-gap is 26% off. Any that it didn't find in the gap (5) count as at its edge. That passed our mark. For impurities of all sorts it missed our pass mark in Ge, since it lacked over a fifth of the levels and it often mistook the change from one guest to another: 29 levels were 24% of the gap off on average, and mostly too high. The tests of the method as it's run here weren't blind: the calculation, and our rules for which values count, were refined after results on those cases had been seen, though nothing was fitted to them. Formation energies were checked only for 8 interstitial 3d metals in Si, and were 0.43 eV (16%) from measured ones on average, and mostly too low.", "formation_energies": "They are VASP's, all lowered by 0.01 eV, which is our DFT code's difference from it on single points at a charge of +1, each with its own elements. That is because VASP's PAW files here are lighter."}, "values": {"host_band_gap_in_HSE06_eV": 1.06, "stable_charges": [2, 1, -1], "further_charges_may_be_stable": true, "transition_levels": [{"charges": "+2/+1", "above_valence_band_eV": 0.21, "below_conduction_band_eV": 0.85}, {"charges": "+1/-1", "below_conduction_band_eV": 0.26}], "formation_energy_with_fermi_level_at_valence_band_top_eV": {"+2": -0.44, "+1": -0.23, "0": 0.61, "-1": 1.38}, "formation_energy_with_fermi_level_in_mid_gap_eV": 0.3, "growth_for_these_energies": {"chemical_potentials_from_elements_at_0_K_eV": {"Re": 0.0, "As": 0.0}}, "unpaired_electrons": {"+2": 2, "+1": 3, "-1": 1}, "capture_of_a_carrier": {"check_of_the_relaxation_energy": {"method": "r²SCAN+rVV10 in VASP, on its own structures, corrected for each cell's size", "in_100_atoms_with_four_k_points_eV": 0.38}, "charge_before": -1, "captures": "hole", "zero_phonon_line_eV": 0.77, "mean_phonon_energy_meV": null, "huang_rhys_factor": null, "emission_peak_if_radiative_eV": 0.43, "emission_width_at_300_K_eV": null}}, "bader_charges": {"method": "Bader's partition of r²SCAN+rVV10's density in our DFT code, on VASP's structures and spins, in units of e. They are usually much smaller than formal charges.", "by_the_cell's_charge": {"+4": {"guest": 1.09, "atom_that_it_replaces": 0.66, "nearest_neighbours": [{"element": "Se", "count": 6, "mean_charge": -0.3, "in_the_perfect_crystal": -0.4}]}, "+2": {"guest": 1.05, "atom_that_it_replaces": 0.66, "nearest_neighbours": [{"element": "Se", "count": 6, "mean_charge": -0.37, "in_the_perfect_crystal": -0.4}]}, "+1": {"guest": 1.04, "atom_that_it_replaces": 0.66, "nearest_neighbours": [{"element": "Se", "count": 6, "in_the_perfect_crystal": -0.4}]}, "−1": {"atom_that_it_replaces": 0.66, "nearest_neighbours": [{"element": "As", "count": 1, "mean_charge": 0.32, "in_the_perfect_crystal": 0.54}, {"element": "Se", "count": 6, "mean_charge": -0.43, "in_the_perfect_crystal": -0.4}]}, "−2": {"guest": 0.73, "atom_that_it_replaces": 0.66, "nearest_neighbours": [{"element": "As", "count": 1, "mean_charge": 0.27, "in_the_perfect_crystal": 0.54}, {"element": "Se", "count": 6, "mean_charge": -0.44, "in_the_perfect_crystal": -0.4}]}}}, "second_code": {"method": "Our DFT code repeated the stable states in r²SCAN+rVV10 as single points on VASP's structures and spins, with its own PAW files and its own energies of the elements. It then searched each for a lower electronic state, with the spin free and the atoms held. The structures, the band edges, any change in a larger supercell and any hydrogen-like estimate are taken from the first calculation, so those aren't checked.", "levels_above_valence_band": {"(+2/+1)": {"VASP_eV": 0.21, "dft_eV": 0.21, "difference_as_percent_of_the_gap": 0.4}, "(+1/−1)": {"difference_as_percent_of_the_gap": 0.8}}, "formation_energy_from_the_elements_in_mid_gap": {"VASP_eV": 0.31, "dft_eV": 0.3, "difference_as_percent": -3.2}, "search_by_charge": {"+4": "It found no state more than 0.05 eV lower.", "+2": "It found no state more than 0.05 eV lower.", "+1": "It found no state more than 0.05 eV lower.", "−1": "It found no state more than 0.05 eV lower.", "−2": "It found no state more than 0.05 eV lower."}}}, "HSE06": {"method": {"name": "HSE06 supercell at one k-point, with the atoms relaxed from where r²SCAN+rVV10 left them after a search in PBEsol, and corrected for its size, with r²SCAN+rVV10's changes of energy in a larger supercell of 100 atoms at four k-points", "program": "Our DFT code, after the semilocal runs in VASP 6.6.1, with our own scripts for the search, the relaxations and the size correction", "known_error": "As it's run here, against 33 measured levels of 4d and 5d metals on a site (21 in Si or Ge), this method was 0.12 eV off on average, or 10% of the gap (32% at worst), and mostly too high, where guessing mid-gap is 26% off. Any that it didn't find in the gap (6) count as at its edge. That passed our mark. For impurities of all sorts it missed our pass mark in Ge, since it lacked over a fifth of the levels and it often mistook the change from one guest to another: 30 levels were 24% of the gap off on average, and mostly too high. The tests of the method as it's run here weren't blind: the calculation, and our rules for which values count, were refined after results on those cases had been seen, though nothing was fitted to them."}, "values": {"host_band_gap_eV": 1.02, "stable_charges": null, "transition_levels": [{"charges": "+4/+2", "above_valence_band_eV": null, "below_conduction_band_eV": null}, {"charges": "+2/+1", "above_valence_band_eV": 0.09, "below_conduction_band_eV": 0.93}, {"charges": "+1/-1", "above_valence_band_eV": 0.85, "below_conduction_band_eV": 0.17}, {"charges": "-1/-2", "above_valence_band_eV": 0.98, "below_conduction_band_eV": 0.05}]}}, "DD-RSH-CAM": {"method": {"name": "DD-RSH-CAM supercell at one k-point, with the atoms relaxed from where r²SCAN+rVV10 left them after a search in PBEsol, and corrected for its size, with r²SCAN+rVV10's changes of energy in a larger supercell of 100 atoms at four k-points", "program": "Our DFT code, after the semilocal runs in VASP 6.6.1, with our own scripts for the search, the relaxations and the size correction", "known_error": "As it's run here, against 31 measured levels of 4d and 5d metals on a site (21 in Si or Ge), this method was 0.17 eV off on average, or 13% of the gap (32% at worst), and mostly too high, where guessing mid-gap is 25% off. Any that it didn't find in the gap (6) count as at its edge. That passed our mark. It gave no value for 2 more. For impurities of all sorts it missed our pass mark in Ge, since it lacked over a fifth of the levels and it often mistook the change from one guest to another: 30 levels were 23% of the gap off on average, and mostly too high. The tests of the method as it's run here weren't blind: the calculation, and our rules for which values count, were refined after results on those cases had been seen, though nothing was fitted to them."}, "values": {"host_band_gap_eV": 0.94, "stable_charges": [1, 0, -1, -2], "further_charges_may_be_stable": true, "transition_levels": [{"charges": "+1/0", "above_valence_band_eV": 0.83, "below_conduction_band_eV": 0.1}, {"charges": "0/-1", "above_valence_band_eV": 0.9, "below_conduction_band_eV": 0.03}, {"charges": "-1/-2", "above_valence_band_eV": 0.93, "below_conduction_band_eV": 0.01}]}}}, "formation_energy_from_the_elements_in_mid_gap": {"about": "The guest comes from its element at 0 K, and any atom that it replaces returns to its own, so no compound limits their chemical potentials. The Fermi level is in the middle of HSE06's gap, and each method has its own lowest charge there. The elements have r²SCAN's structures and magnetic orders in each method, but for weak moments and moves worth under 0.05 eV, and any change that r²SCAN found in a larger supercell is added in each. Unless it's noted otherwise, the r²SCAN and rev-vdW-DF2 values are VASP's, shifted by our DFT code's difference from it on single points in r²SCAN. The HSE06 value comes from the same code and supercells as its levels, with no dispersion forces. The rev-vdW-DF2 value comes from single points in VASP on r²SCAN's structures and spins, at each charge within 0.5 eV of the lowest in r²SCAN. HSE06's and rev-vdW-DF2's formation energies haven't been checked against measurements.", "r²SCAN+rVV10": {"program": "VASP, shifted towards our DFT code", "charge": 1, "energy_eV": 0.3}, "HSE06": {"no_value": "It isn't settled in this method."}, "rev-vdW-DF2": {"program": "VASP, shifted towards our DFT code", "charge": 1, "energy_eV": 0.84}, "agreement": {"on_the_sign": "they agree", "spread_eV": 0.54, "spread_as_percent_of_the_mean_size": 95}}, "explaining_quantities": {"about": "These are for the first supercell, and the charges that came out stable, except those whose energy is only an estimate. Each functional relaxes from the last one's structure, and stops once it's predicted to gain under 8 meV more (16 in r²SCAN, after its first step), so distances may be a few hundredths of an Å off its own minimum, or still the last one's. One k-point can split bonds that should be equal, by as much as 6% for a soft centre in a narrow gap, and so a splitting of that size doesn't show a real distortion. A guest's move off its site may be false too. Orbitals are Kohn–Sham ones at the supercell's one k-point, which misses the band edges, and count from that functional's own valence-band top with no correction for the cell's charge, so they aren't transition levels. The nearest atoms needn't all be bonded.", "host_band_edges_on_r²SCAN+rVV10's_structure_with_the_mean_potentials_aligned": {"r²SCAN+rVV10": {"valence_band_top_eV": 0.0, "conduction_band_bottom_eV": 0.74}, "HSE06": {"valence_band_top_eV": -0.15, "conduction_band_bottom_eV": 0.91}}, "host_static_permittivity_in_r²SCAN_principal_values": [13.2, 77.5, 100.7], "r²SCAN+rVV10": {"moments_and_shares": "within VASP's atomic spheres", "nearest_atoms_of_the_replaced_atom_Å": {"Se": [2.53, 2.61, 2.61, 2.76, 2.76, 2.83]}, "by_charge": {"+4": {"is_settled": false, "nearest_atoms_Å": {"Se": [2.32, 2.42, 2.43, 2.61, 2.61, 2.64]}, "guest_off_its_site_Å": 0.07, "largest_move_of_a_host_atom_Å": 0.31, "the_cell's_moment_μB": 0, "highest_filled_orbital": {"eV": -0.11, "percent_on_the_guest": 3}, "lowest_empty_orbital": {"percent_on_the_guest": 37}}, "+2": {"nearest_atoms_Å": {"Se": [2.44, 2.49, 2.5, 2.54, 2.55, 2.56]}, "guest_off_its_site_Å": 0.12, "largest_move_of_a_host_atom_Å": 0.23, "the_cell's_moment_μB": 2, "moment_on_the_guest_μB": 1.37, "highest_filled_orbital": {"eV": 0.06, "percent_on_the_guest": 19}, "lowest_empty_orbital": {"eV": 0.27, "percent_on_the_guest": 38}}, "+1": {"nearest_atoms_Å": {"Se": [2.47, 2.53, 2.53, 2.55, 2.56, 2.56]}, "guest_off_its_site_Å": 0.15, "largest_move_of_a_host_atom_Å": 0.2, "the_cell's_moment_μB": 3, "moment_on_the_guest_μB": 2.0, "highest_filled_orbital": {"eV": 0.05}, "lowest_empty_orbital": {"eV": 0.78, "percent_on_the_guest": 50}}, "-1": {"nearest_atoms_Å": {"As": [2.46], "Se": [2.54, 2.55, 2.57, 2.59, 2.61, 2.63]}, "guest_off_its_site_Å": 0.53, "largest_move_of_a_host_atom_Å": 0.69, "the_cell's_moment_μB": 1, "moment_on_the_guest_μB": 0.68, "highest_filled_orbital": {"eV": 0.22, "percent_on_the_guest": 34}, "lowest_empty_orbital": {"eV": 0.76, "percent_on_the_guest": 42}}, "-2": {"is_settled": false, "nearest_atoms_Å": {"As": [2.39], "Se": [2.5, 2.58, 2.58, 2.6, 2.61, 2.63]}, "guest_off_its_site_Å": 0.57, "largest_move_of_a_host_atom_Å": 0.73, "the_cell's_moment_μB": 0, "highest_filled_orbital": {"eV": 0.47, "percent_on_the_guest": 44}, "lowest_empty_orbital": {"eV": 1.19, "percent_on_the_guest": 11}}}}, "HSE06": {"moments_and_shares": "Hirshfeld's and Voronoi's, in our DFT code", "nearest_atoms_of_the_replaced_atom_Å": {"Se": [2.51, 2.6, 2.6, 2.76, 2.76, 2.83]}, "by_charge": {"+4": {"is_settled": false, "nearest_atoms_Å": {"Se": [2.3, 2.38, 2.39, 2.61, 2.62, 2.63]}, "guest_off_its_site_Å": 0.1, "largest_move_of_a_host_atom_Å": 0.31, "the_cell's_moment_μB": 0, "highest_filled_orbital": {"eV": -0.08, "percent_on_the_guest": 1}, "lowest_empty_orbital": {"eV": 0.73, "percent_on_the_guest": 25}}, "+2": {"is_settled": false, "nearest_atoms_Å": {"Se": [2.43, 2.48, 2.49, 2.54, 2.55, 2.56]}, "guest_off_its_site_Å": 0.11, "largest_move_of_a_host_atom_Å": 0.21, "the_cell's_moment_μB": 2, "moment_on_the_guest_μB": 1.42, "highest_filled_orbital": {"eV": 0.02, "percent_on_the_guest": 7}, "lowest_empty_orbital": {"eV": 0.48, "percent_on_the_guest": 24}}, "+1": {"is_settled": false, "nearest_atoms_Å": {"Se": [2.49, 2.54, 2.54, 2.54, 2.57, 2.57]}, "guest_off_its_site_Å": 0.15, "largest_move_of_a_host_atom_Å": 0.21, "the_cell's_moment_μB": 3, "moment_on_the_guest_μB": 2.03, "highest_filled_orbital": {"eV": -0.05, "percent_on_the_guest": 8}, "lowest_empty_orbital": {"eV": 1.21}}, "-1": {"is_settled": false, "nearest_atoms_Å": {"As": [2.46], "Se": [2.53, 2.55, 2.55, 2.58, 2.6, 2.62]}, "guest_off_its_site_Å": 0.53, "largest_move_of_a_host_atom_Å": 0.67, "the_cell's_moment_μB": 1, "moment_on_the_guest_μB": 0.68, "highest_filled_orbital": {"eV": 0.17, "percent_on_the_guest": 28}, "lowest_empty_orbital": {"eV": 1.17, "percent_on_the_guest": 23}}, "-2": {"is_settled": false, "nearest_atoms_Å": {"As": [2.38], "Se": [2.52, 2.55, 2.58, 2.59, 2.59, 2.62]}, "guest_off_its_site_Å": 0.58, "largest_move_of_a_host_atom_Å": 0.72, "the_cell's_moment_μB": 0, "highest_filled_orbital": {"eV": 0.43, "percent_on_the_guest": 28}, "lowest_empty_orbital": {"eV": 1.53, "percent_on_the_guest": 4}}}}, "DD-RSH-CAM": {"moments_and_shares": "Hirshfeld's and Voronoi's, in our DFT code", "nearest_atoms_of_the_replaced_atom_Å": {"Se": [2.52, 2.6, 2.6, 2.76, 2.76, 2.82]}, "by_charge": {"+1": {"nearest_atoms_Å": {"Se": [2.5, 2.55, 2.55, 2.55, 2.58, 2.58]}, "guest_off_its_site_Å": 0.16, "largest_move_of_a_host_atom_Å": 0.2, "the_cell's_moment_μB": 3, "moment_on_the_guest_μB": 2.1, "highest_filled_orbital": {"eV": -0.07, "percent_on_the_guest": 4}, "lowest_empty_orbital": {"eV": 1.14, "percent_on_the_guest": 29}}, "0": {"nearest_atoms_Å": {"Se": [2.53, 2.53, 2.53, 2.55, 2.55, 2.55]}, "guest_off_its_site_Å": 0.19, "largest_move_of_a_host_atom_Å": 0.21, "the_cell's_moment_μB": 2, "moment_on_the_guest_μB": 1.51, "highest_filled_orbital": {"eV": 0.47, "percent_on_the_guest": 40}, "lowest_empty_orbital": {"eV": 1.22, "percent_on_the_guest": 5}}, "-1": {"nearest_atoms_Å": {"As": [2.47], "Se": [2.54, 2.55, 2.56, 2.58, 2.6, 2.62]}, "guest_off_its_site_Å": 0.52, "largest_move_of_a_host_atom_Å": 0.68, "the_cell's_moment_μB": 1, "moment_on_the_guest_μB": 0.73, "highest_filled_orbital": {"eV": 0.16, "percent_on_the_guest": 28}, "lowest_empty_orbital": {"eV": 1.09, "percent_on_the_guest": 23}}, "-2": {"nearest_atoms_Å": {"As": [2.39], "Se": [2.52, 2.56, 2.57, 2.59, 2.6, 2.61]}, "guest_off_its_site_Å": 0.57, "largest_move_of_a_host_atom_Å": 0.73, "the_cell's_moment_μB": 0, "highest_filled_orbital": {"eV": 0.38, "percent_on_the_guest": 27}, "lowest_empty_orbital": {"eV": 1.45, "percent_on_the_guest": 6}}}}}, "structure": {"host": {"relaxed_in": "r²SCAN+rVV10", "relaxed_by": "our DFT code", "cell": {"a": 13.681, "b": 3.733, "c": 9.505, "beta": 94.74}, "sites": [["As", "4i", 0.1153, 0, 0.4327], ["As", "4i", 0.2954, 0, 0.8623], ["Se", "4i", 0.131, 0, 0.966], ["Se", "4i", 0.2728, 0, 0.3345], ["Se", "4i", 0.4666, 0, 0.7111]], "starting_structure": "a measured one from the Crystallography Open Database"}, "defect_in_r²SCAN+rVV10": {"supercell_vectors_Å": [[-0.808, 0.0, 9.471], [6.841, -9.333, 0.016], [6.841, 9.333, 0.016]], "the_16_nearest_atoms_from_the_guest_by_charge_Å": {"+4, not settled": [["Se", -2.09, 0.0, 1.02], ["Se", 0.86, -1.76, 1.43], ["Se", 0.85, 1.77, 1.42], ["Se", -0.77, -1.78, -1.75], ["Se", -0.77, 1.78, -1.76], ["Se", 2.23, 0.0, -1.41], ["As", -1.45, -2.05, 2.66], ["As", -1.46, 2.06, 2.65], ["As", 1.4, 1.88, -2.86], ["As", 1.4, -1.89, -2.86], ["As", -0.06, -3.86, -0.07], ["As", -0.05, 3.87, -0.08], ["Se", -2.39, -3.68, 1.01], ["Se", -2.39, 3.69, 1.02], ["As", -2.06, 0.0, -4.05], ["Se", -0.64, 0.0, 4.63]], "+2": [["Se", -2.16, 0.0, 1.13], ["Se", 0.82, 1.77, 1.55], ["Se", 0.82, -1.77, 1.56], ["Se", -0.75, 1.79, -1.65], ["Se", -0.75, -1.79, -1.65], ["Se", 2.21, 0.0, -1.29], ["As", 1.42, -1.93, -2.75], ["As", 1.43, 1.93, -2.75], ["As", -1.44, -1.91, 2.76], ["As", -1.44, 1.92, 2.75], ["As", -0.05, -3.83, 0.11], ["As", -0.04, 3.83, 0.1], ["Se", -2.35, -3.67, 1.14], ["Se", -2.35, 3.67, 1.14], ["As", -2.15, 0.0, -3.97], ["Se", 2.4, -3.76, -1.34]], "+1": [["Se", -2.19, 0.0, 1.15], ["Se", 0.83, -1.77, 1.61], ["Se", 0.83, 1.77, 1.61], ["Se", 2.2, 0.0, -1.28], ["Se", -0.76, -1.8, -1.66], ["Se", -0.76, 1.8, -1.66], ["As", -1.45, -1.89, 2.76], ["As", -1.45, 1.89, 2.76], ["As", 1.4, -1.95, -2.75], ["As", 1.41, 1.95, -2.75], ["As", -0.01, 3.8, 0.13], ["As", -0.02, -3.8, 0.14], ["As", -2.16, 0.0, -3.97], ["Se", -2.34, 3.7, 1.13], ["Se", -2.34, -3.7, 1.13], ["Se", 2.41, -3.75, -1.33]], "-1": [["As", 0.95, -1.29, -1.86], ["Se", 0.61, -1.67, 1.82], ["Se", -0.75, 1.92, -1.5], ["Se", -1.4, -1.73, -1.29], ["Se", -2.28, 0.14, 1.22], ["Se", 2.37, 0.69, -0.84], ["Se", 0.65, 1.85, 1.75], ["As", 1.51, 2.31, -2.44], ["As", -0.32, -3.66, 0.38], ["As", -1.66, -1.67, 2.94], ["As", -1.58, 1.92, 2.87], ["As", -0.25, 3.93, 0.32], ["Se", 2.07, -3.6, -0.89], ["As", -2.36, 0.21, -3.74], ["Se", -0.12, 0.15, -4.59], ["Se", -2.66, -3.57, 1.46]], "-2, not settled": [["As", 0.94, -1.29, -1.79], ["Se", -0.76, 1.9, -1.43], ["Se", 0.6, -1.71, 1.84], ["Se", 2.37, 0.69, -0.76], ["Se", -2.27, 0.07, 1.27], ["Se", -1.39, -1.83, -1.22], ["Se", 0.65, 1.79, 1.82], ["As", 1.53, 2.27, -2.39], ["As", -0.3, -3.73, 0.42], ["As", -1.58, 1.85, 2.93], ["As", -1.65, -1.76, 2.96], ["As", -0.26, 3.84, 0.38], ["Se", 2.08, -3.71, -0.83], ["As", -2.36, 0.13, -3.66], ["Se", -0.11, 0.1, -4.5], ["Se", 4.13, -1.75, 1.48]]}}}, "notes": {"on all the methods": ["Charges from +4 to −2 were calculated, in a supercell of 50 atoms whose images lie 9.5 Å apart. There, at one mean-value k-point, away from Γ, VASP relaxed 157 defect structures with PBEsol, and then, with r²SCAN+rVV10, the best at each charge that the defect held. A relaxation stops, often at its first step in the second functional, once it is predicted to gain under 4 meV more in the first or 8 meV in the second (16 after its first step), and that gain is counted. One that runs out of steps may have up to 50 meV left. The size correction (after Kumagai and Oba) uses a static permittivity of 13 to 101 by axis. Of the structures in PBEsol, 60 began from random distortions on the reported site, at charges of +4, +3, +2, +1, 0, −1 and −2, and one of these came to no usable end. Where PBEsol left other forms near the best there, the lowest few were relaxed in r²SCAN+rVV10 too. Last, six in PBEsol began from the best structure of a nearby charge. That stage found no clearly lower state that is counted. Since the first supercell's size can decide between close structures, two more of them, at charges of −1 and −2, were relaxed in r²SCAN+rVV10 in a larger one too. No clearly lower state came of that. Each of two sites of As had its own search through the charges. The numbers here are for the site As2, on which the defect costs least in r²SCAN+rVV10, to within 0.05 eV, at a charge of −1.", "The levels on the other site are only for information, and are from r²SCAN+rVV10's energies in the first supercell, counted from HSE06's valence-band top. On As1 it costs 0.79 eV more in mid-gap, and has (+3/+2) at 0.34 eV; (+2/−1) at 0.41 eV; (−1/−2) at 0.70 eV; (−2/−3) at 0.81 eV.", "Only the nearest neighbours are listed, so longer bonds may be left out.", "An element's sites are numbered in the order in which the structure lists them.", "Every value leaves out spin–orbit coupling, which in r²SCAN+rVV10 hardly changes the host's gap. It is strong in the 5d shell of Re, so any level or spin that involves that shell is less sure.", "The host was relaxed with its symmetry kept. On a coarser k-mesh that both codes took, VASP's gap with the supercell's PAW files differs from our DFT code's in HSE06 by −0.013 eV (−1.2%), and in DD-RSH-CAM by +0.009 eV (+0.9%).", "DD-RSH-CAM's share of exact exchange comes from the electronic permittivity in r²SCAN, and wasn't made self-consistent. Fitted to the screening in the random-phase approximation on r²SCAN's bands, its inverse range is 1.22 Å⁻¹.", "The search can still miss a lower structure. In 91 settled defects of a random sample, twelve further random starting structures at each charge that they held lowered the least energy at some Fermi level by over 0.1 eV in 11, in r²SCAN's first supercell. The median of those falls was 0.4 eV (17% of the gap), and the largest 1.9 eV. Counting unstable charges too, 27 of 424 states fell by over 0.1 eV. This record's values include no such further random structures.", "To scale any error here, 0.1 eV is 9.4% of this crystal's gap in HSE06. The tests and other runs of ours that the methods' notes cite mostly used earlier builds of the programs."], "on r²SCAN+rVV10": ["Aligned by the mean electrostatic potential, HSE06's valence-band top lies 0.15 eV below r²SCAN+rVV10's, and its conduction-band bottom 0.17 eV above r²SCAN+rVV10's, whose gap is 0.74 eV with the supercell's settings. Unless it is said below, a deep level stays put while those edges move, so its depth changes by that edge's shift.", "With r²SCAN+rVV10, VASP also relaxed the states that are stable or nearly so in a larger supercell, of 100 atoms whose images lie 13.7 Å apart, and corrected them likewise. That changed their energies by +0.58 eV at +4, +0.39 eV at +3, +0.23 eV at +2, +0.20 eV at +1, +0.23 eV at 0, +0.31 eV at −1 and +0.41 eV at −2. In that cell they and the perfect crystal were last relaxed with four k-points in place of one, which by itself changed their energies by up to 0.06 eV. The results include those changes, while the structures and the relaxation that follows a capture are the first cell's. Any other charge takes the change of the nearest one that was repeated. Counting from the valence-band top, the first cell alone gave (+4/+1) at 0.24 eV; (+1/−1) at 0.75 eV; (−1/−2) at 0.84 eV. Not all of that is settled. A still larger cell might move (+4/+2), (−1/−2) and the formation energy by up to as much again, either way.", "The level (+1/−1) takes more than one electron at once, but there the charge 0 lies 0.03 eV higher, so near that a negative U isn't shown. It isn't clear whether one of its orbitals shifts with a band edge from r²SCAN to HSE06, which leaves its level (−1/−2) unsettled.", "At a charge of +4, it has 6 Se at 2.32 to 2.64 Å, where As had 6 Se at 2.53 to 2.85 Å. At a charge of +2, with two unpaired electrons and 71% of the atoms' spin on one Re, it has 6 Se at 2.44 to 2.56 Å, where As had 6 Se at 2.53 to 2.85 Å. At a charge of +1, with three unpaired electrons and 77% of the atoms' spin on one Re, it has 6 Se at 2.47 to 2.56 Å, where As had 6 Se at 2.53 to 2.85 Å. At a charge of −1, with one unpaired electron and 72% of the atoms' spin on one Re, it has 1 As at 2.46 Å and 6 Se at 2.54 to 2.63 Å, where As had 6 Se at 2.53 to 2.85 Å, and lies 0.5 Å off the site. At a charge of −2, it has 1 As at 2.39 Å and 6 Se at 2.50 to 2.63 Å, where As had 6 Se at 2.53 to 2.85 Å, and lies 0.6 Å off the site, and one As atom has moved 0.7 Å towards the defect's site.", "At a charge of −1 the defect can capture a hole from the valence-band top, which frees 0.77 eV. The atoms then move, by 13.4 amu^½ Å in mass-weighted distance, and give 0.34 eV to phonons, so the emission peaks at 0.43 eV. Of that relaxation, 0.06 eV is the correction for the cell's size, mostly for the ions' polarisation beyond it. The motion and its forces are only those within the cell. The two states' parabolas cross 0.13 eV up, which is the classical barrier to capture without light. Any error in HSE06's gap passes into these energies. This capture is at the level (0/−1), 0.77 eV above the valence-band top and 0.29 eV below the conduction-band bottom. That isn't among the levels above, since the state at a charge of 0 misses being stable by 0.03 eV where it comes nearest. In that state, with two unpaired electrons and 80% of the atoms' spin on one Re, it has 6 Se at 2.51 to 2.54 Å, where As had 6 Se at 2.53 to 2.85 Å. With the atoms held, the captured hole's level lies near its band as the supercell's own run has that, which needn't be at the edge from which these energies count. So it may be mixed with that band's states, which would weaken the forces, and the phonons' energy, the Huang–Rhys factor and any emission's width aren't settled. This isn't the light of a transition within Re's own d or f shells, which wasn't calculated. In our tests of an earlier version of this method in GaN, emission peaks were 0.15 to 0.9 eV too low, or 4 to 26% of its gap.", "Where Re has a partly filled d or f shell, its levels are less sure, since r²SCAN misplaces such a shell. That near the valence-band top, and at so high a charge, (+2/+1) may not lie in the gap at all, given the error of the correction for the cell's size.", "At a charge of +4, but for the move of the valence-band top to HSE06's, holes are bound hardly more deeply than in the perfect crystal, if at all, and may lie on the host. So that charge isn't counted. The energy at a charge of −2 turns on whether one of its orbitals shifts with a band edge from r²SCAN to HSE06, so neither that nor its levels are settled. Whether a charge more positive than +2 is stable isn't known, since that turns on an energy that this method can't give. Whether a charge more negative than −1 is stable isn't known, since that turns on an energy that this method can't give.", "These numbers aren't settled, and are only for information. With the Fermi level at the valence-band top, the formation energy came out at −0.56 eV at a charge of +4, −0.49 eV at +3 and 2.33 eV at −2. Counted from the valence-band top, the runs put the level (+4/+2) at 0.06 eV and the level (−1/−2) at 0.95 eV.", "The formation energies count from the elements at 0 K, and not from a real growth, since a compound that limits that is held out so that predictions can be checked on it. So they don't tell how readily the defect forms, and may be below zero."], "on HSE06": ["Our DFT code then relaxed the perfect cell and seven of the defect's structures in HSE06, on the same lattice but without dispersion forces. The perfect cell's atoms moved by up to 0.03 Å, which gained 0.09 eV, and the defect's structures were given the same moves beforehand. The valence-band top and the gap of 1.02 eV are HSE06's by our DFT code for the crystal's own cell, whose atoms were relaxed likewise, but on a k-mesh and with its symmetry kept. That narrowed the gap by 0.04 eV.", "The study in r²SCAN has these doubts. At a charge of +4, but for the move of the valence-band top to HSE06's, holes are bound hardly more deeply than in the perfect crystal, if at all, and may lie on the host. So that charge isn't counted. The energy at a charge of −2 turns on whether one of its orbitals shifts with a band edge from r²SCAN to HSE06, so neither that nor its levels are settled. Whether a charge more positive than +2 is stable isn't known, since that turns on an energy that this method can't give. Whether a charge more negative than −1 is stable isn't known, since that turns on an energy that this method can't give. The hybrid started only from its structures, so a level beside a charge of +4 isn't settled here either.", "At each structure's end our DFT code searched for a lower electronic state, with the net spin free. The atoms were held in that search, so it can miss a state that is lower only once they have moved. For the states that count it found none more than 0.03 eV lower.", "With r²SCAN+rVV10, VASP also relaxed the states that are stable or nearly so in a larger supercell, of 100 atoms whose images lie 13.7 Å apart, and corrected them likewise. That changed their energies by +0.58 eV at +4, +0.39 eV at +3, +0.23 eV at +2, +0.20 eV at +1, +0.23 eV at 0, +0.31 eV at −1 and +0.41 eV at −2. In that cell they and the perfect crystal were last relaxed with four k-points in place of one, which by itself changed their energies by up to 0.06 eV. HSE06 wasn't run in that cell, and its energies at those charges are given the same changes. A still larger cell might move a level by up to as much again, either way. Any other charge takes the change of the nearest one that was repeated.", "As the Fermi level rises through the gap, the defect's charge seems to go from +4 to +2, then +1, then −1, then −2. (+4/+2) isn't settled, and came out 0.05 eV above the valence-band top and 0.97 eV below the conduction-band bottom. It takes more than one electron at once, but there the charge +3 lies 0.01 eV higher, so near that a negative U isn't shown. (+2/+1) lies 0.09 eV above the valence-band top and 0.93 eV below the conduction-band bottom. (+1/−1) lies 0.85 eV above the valence-band top and 0.17 eV below the conduction-band bottom. It takes more than one electron at once, but there the charge 0 lies 0.00 eV higher, so near that a negative U isn't shown. (−1/−2) lies 0.98 eV above the valence-band top and 0.05 eV below the conduction-band bottom.", "Counting from the valence-band top, the study from r²SCAN+rVV10's energies, in HSE06's gap of 1.06 eV on r²SCAN's structure, has (+4/+2) at 0.06 eV; (+2/+1) at 0.21 eV; (+1/−1) at 0.81 eV; (−1/−2) at 0.95 eV. Not all of that study's levels are settled.", "At a charge of +4, it has 6 Se at 2.30 to 2.63 Å, where As had 6 Se at 2.51 to 2.85 Å. At a charge of +2, with two unpaired electrons and 66% of the atoms' spin on one Re, it has 6 Se at 2.43 to 2.56 Å, where As had 6 Se at 2.51 to 2.85 Å. At a charge of +1, with three unpaired electrons and 68% of the atoms' spin on one Re, it has 6 Se at 2.49 to 2.57 Å, where As had 6 Se at 2.51 to 2.85 Å. At a charge of −1, with one unpaired electron and 62% of the atoms' spin on one Re, it has 1 As at 2.46 Å and 6 Se at 2.53 to 2.62 Å, where As had 6 Se at 2.51 to 2.85 Å, and lies 0.5 Å off the site. At a charge of −2, it has 1 As at 2.38 Å and 6 Se at 2.52 to 2.62 Å, where As had 6 Se at 2.51 to 2.85 Å, and lies 0.6 Å off the site, and one As atom has moved 0.7 Å towards the defect's site.", "The defect's own relaxation in HSE06 gained 0.05 eV at +4, 0.04 eV at +3, 0.03 eV at +2, 0.03 eV at +1, 0.04 eV at 0, 0.04 eV at −1 and 0.05 eV at −2.", "The following capture's numbers are only for information, and aren't settled, since one of its two states isn't counted as stable. At a charge of −1 the defect can capture a hole from the valence-band top, which frees 0.85 eV. The atoms then move, by 13.0 amu^½ Å in mass-weighted distance, and give 0.41 eV to phonons, so the emission peaks at 0.44 eV. Of that relaxation, 0.07 eV is the correction for the cell's size, mostly for the ions' polarisation beyond it. The motion and its forces are only those within the cell. By the forces that set off that motion, the phonons' mean energy is 13 meV, and so the Huang–Rhys factor is 31. That makes the band 0.17 eV wide at half its height in the cold, and 0.35 eV at 300 K. The two states' parabolas cross 0.12 eV up, which is the classical barrier to capture without light. Any error in HSE06's gap passes into these energies. This capture is at the level (0/−1), 0.85 eV above the valence-band top and 0.17 eV below the conduction-band bottom. That isn't among the levels above, since the state at a charge of 0 misses being stable by 0.00 eV where it comes nearest. In that state, with two unpaired electrons and 71% of the atoms' spin on one Re, it has 6 Se at 2.50 to 2.55 Å, where As had 6 Se at 2.51 to 2.85 Å.", "Where Re has a partly filled d or f shell, its levels are less sure, since its starting structures and spins come from semilocal functionals, and a hybrid too can misplace such a shell. That near the valence-band top, and at so high a charge, (+4/+2) and (+2/+1) may not lie in the gap at all, given the error of the correction for the cell's size. That near the conduction-band bottom, and at so high a charge, (−1/−2) may not lie in the gap at all, given the error of the correction for the cell's size."], "on DD-RSH-CAM": ["Our DFT code then relaxed the perfect cell and seven of the defect's structures in DD-RSH-CAM, on the same lattice but without dispersion forces. The perfect cell's atoms moved by up to 0.02 Å, which gained 0.05 eV, and the defect's structures were given the same moves beforehand. The valence-band top and the gap of 0.94 eV are DD-RSH-CAM's by our DFT code for the crystal's own cell, whose atoms were relaxed likewise, but on a k-mesh and with its symmetry kept. That narrowed the gap by 0.02 eV. DD-RSH-CAM's share of exact exchange falls from 100% at short range to 6% at long range, which is the inverse of the crystal's electronic permittivity, and is half way between at 0.4 Å.", "The study in r²SCAN has these doubts. At a charge of +4, but for the move of the valence-band top to HSE06's, holes are bound hardly more deeply than in the perfect crystal, if at all, and may lie on the host. So that charge isn't counted. The energy at a charge of −2 turns on whether one of its orbitals shifts with a band edge from r²SCAN to HSE06, so neither that nor its levels are settled. Whether a charge more positive than +2 is stable isn't known, since that turns on an energy that this method can't give. Whether a charge more negative than −1 is stable isn't known, since that turns on an energy that this method can't give. The hybrid started only from its structures, so a level beside a charge of +4 isn't settled here either.", "At each structure's end our DFT code searched for a lower electronic state, with the net spin free. The atoms were held in that search, so it can miss a state that is lower only once they have moved. For the states that count it found none more than 0.03 eV lower.", "With r²SCAN+rVV10, VASP also relaxed the states that are stable or nearly so in a larger supercell, of 100 atoms whose images lie 13.7 Å apart, and corrected them likewise. That changed their energies by +0.58 eV at +4, +0.39 eV at +3, +0.23 eV at +2, +0.20 eV at +1, +0.23 eV at 0, +0.31 eV at −1 and +0.41 eV at −2. In that cell they and the perfect crystal were last relaxed with four k-points in place of one, which by itself changed their energies by up to 0.06 eV. DD-RSH-CAM wasn't run in that cell, and its energies at those charges are given the same changes. A still larger cell might move a level by up to as much again, either way. Any other charge takes the change of the nearest one that was repeated.", "As the Fermi level rises through the gap, the defect's charge goes from +1 to 0, then −1, then −2. (+1/0) lies 0.83 eV above the valence-band top and 0.10 eV below the conduction-band bottom. (0/−1) lies 0.90 eV above the valence-band top and 0.03 eV below the conduction-band bottom. (−1/−2) lies 0.93 eV above the valence-band top and 0.01 eV below the conduction-band bottom.", "Counting from the valence-band top, the study from r²SCAN+rVV10's energies, in HSE06's gap of 1.1 eV, has (+4/+2) at 0.06 eV; (+2/+1) at 0.21 eV; (+1/−1) at 0.81 eV; (−1/−2) at 0.95 eV. That puts (+4/+2) 1.00 eV, (+2/+1) 0.85 eV, (+1/−1) 0.26 eV and (−1/−2) 0.12 eV below HSE06's conduction-band bottom. Not all of that study's levels are settled.", "At a charge of +1, with three unpaired electrons and 70% of the atoms' spin on one Re, it has 6 Se at 2.50 to 2.58 Å, where As had 6 Se at 2.52 to 2.84 Å. At a charge of 0, with two unpaired electrons and 74% of the atoms' spin on one Re, it has 6 Se at 2.53 to 2.55 Å, where As had 6 Se at 2.52 to 2.84 Å. At a charge of −1, with one unpaired electron and 64% of the atoms' spin on one Re, it has 1 As at 2.47 Å and 6 Se at 2.54 to 2.62 Å, where As had 6 Se at 2.52 to 2.84 Å, and lies 0.5 Å off the site. At a charge of −2, it has 1 As at 2.39 Å and 6 Se at 2.52 to 2.61 Å, where As had 6 Se at 2.52 to 2.84 Å, and lies 0.6 Å off the site, and one As atom has moved 0.7 Å towards the defect's site.", "The defect's own relaxation in DD-RSH-CAM gained 0.03 eV at +4, 0.03 eV at +3, 0.03 eV at +2, 0.03 eV at +1, 0.03 eV at 0, 0.03 eV at −1 and 0.03 eV at −2.", "Where Re has a partly filled d or f shell, its levels are less sure, since its starting structures and spins come from semilocal functionals, and a hybrid too can misplace such a shell. That near the conduction-band bottom, and at so high a charge, (−1/−2) may not lie in the gap at all, given the error of the correction for the cell's size.", "The charges 0 and −1 are stable by 0.04 eV at most, which is within this method's error, so they may not all be stable."]}, "run_times": ["HSE06 single point, with a search for lower states, in our DFT code, 2 runs (50 atoms): 201 to 388 s each on 8 vCPUs (Intel Xeon).", "HSE06 relaxation, with a search for lower states, in our DFT code, 8 runs (50 atoms): 228 to 1,967 s each on 8 vCPUs (AMD EPYC, Intel Xeon).", "HSE06 band edges of the host in our DFT code, 2 runs (10 atoms): 59 to 85 s each on 16 vCPUs (Intel Xeon).", "HSE06 relaxation of the host's own cell in our DFT code (10 atoms): 69 s on 8 vCPUs (AMD EPYC).", "DD-RSH-CAM single point, with a search for lower states, in our DFT code (50 atoms): 426 s on 8 vCPUs (Intel Xeon).", "DD-RSH-CAM relaxation, with a search for lower states, in our DFT code, 8 runs (50 atoms): 607 to 2,953 s each on 8 vCPUs (AMD EPYC, Intel Xeon).", "DD-RSH-CAM band edges of the host in our DFT code, 2 runs (10 atoms): 74 to 125 s each on 16 vCPUs (Intel Xeon).", "DD-RSH-CAM relaxation of the host's own cell in our DFT code (10 atoms): 66 s on 8 vCPUs (AMD EPYC).", "HSE06 single point of a reference in our DFT code, 2 runs (2 atoms): 20 to 73 s each on 8 vCPUs (AMD EPYC, Intel Xeon).", "r²SCAN+rVV10 single point, with a search for lower states, in our DFT code, 6 runs (50 atoms): 43 to 341 s each on 8 vCPUs (AMD EPYC, Intel Xeon).", "r²SCAN+rVV10 single point of a reference in our DFT code, 2 runs (2 atoms): 6 to 7 s each on 8 vCPUs (AMD EPYC, Intel Xeon)."]}